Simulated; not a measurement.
{"material": "amorphous B₄₈N₃₉C₈H₅ at 3.013 g/cm³", "nominal_atomic_percent": {"B": 48.0, "C": 8.0, "H": 5.0, "N": 39.0}, "how_its_cells_were_made": "Learned potentials (NEPs) cooled 6 melts of about 103 atoms (starting temperature 4000 K) at 8.8 to 140 K/ps, at the stated density. Of several coolings of each, the amorphous one of lowest energy was annealed by the learned potential PET-MAD. The amorphous ones were 6 from NEP89. VASP, in r²SCAN+rVV10 without spin, then relaxed each glass's atoms at 0 K. Springs hindered gas molecules from forming while it was hot. The density is an input. So fast a quench leaves far more dangling bonds than a real film has, and the composition may really crystallise or unmix.", "cell": "Number 4 of 6. One cell's values scatter about the glass's.", "atoms_in_the_cell": {"B": 51, "C": 8, "H": 6, "N": 41}, "structure": {"method": "A learned potential's quench, last relaxed in r²SCAN+rVV10 by our DFT code.", "cubic_cell_side_angstrom": 8.779, "positions_angstrom": {"B": [[5.81, 7.99, 4.75], [8.62, 1.19, 7.86], [7.71, 4.97, 1.38], [3.32, 7.73, 1.77], [6.58, 1.78, 4.27], [4.61, 2.52, 8.08], [0.53, 3.56, 7.45], [2.24, 5.51, 4.93], [6.78, 8.75, 2.64], [8.63, 0.7, 1.36], [7.04, 3.13, 8.38], [0.54, 2.96, 0.92], [5.13, 3.5, 3.23], [6.44, 0.71, 0.2], [8.63, 1.52, 5.73], [0.37, 2.18, 3.41], [3.95, 0.2, 8.57], [4.19, 8.2, 6.75], [1.6, 0.07, 4.23], [1.19, 6.68, 3.04], [5.37, 4.4, 0.86], [7.84, 3.45, 6.01], [3.51, 6.21, 0.27], [5.1, 4.89, 7.25], [1.71, 3.8, 4.95], [1.02, 5.92, 7.25], [2.81, 4.39, 7.76], [3.31, 0.13, 4.48], [3.36, 6.72, 6.53], [7.35, 5.39, 7.86], [2.17, 1.91, 8.07], [1.49, 4.38, 2.71], [6.89, 5.75, 5.51], [3.63, 0.88, 6.56], [1.8, 2.05, 5.6], [7.07, 6.41, 3.26], [6.15, 7.43, 7.26], [4.44, 5.14, 4.86], [0.83, 7.66, 5.56], [3.68, 1.82, 3.91], [4.72, 1.81, 1.66], [6.2, 1.31, 6.62], [4.38, 2.86, 5.52], [2.98, 3.6, 1.12], [2.37, 1.24, 1.69], [8.24, 7.89, 7.91], [7.06, 2.56, 1.99], [1.65, 8.39, 0.18], [3.74, 5.56, 2.68], [7.01, 6.86, 0.9], [7.95, 4.11, 3.78]], "C": [[8.6, 6.37, 8.06], [1.68, 6.56, 6.05], [8.65, 6.18, 0.76], [0.61, 3.02, 6.03], [8.62, 8.63, 6.44], [4.19, 7.58, 4.29], [0.92, 6.61, 1.5], [2.12, 7.08, 0.86]], "H": [[5.1, 7.12, 2.55], [7.73, 8.56, 5.82], [2.89, 0.09, 2.31], [5.87, 4.07, 5.58], [5.2, 7.64, 0.81], [5.03, 0.92, 2.39]], "N": [[2.56, 0.74, 0.22], [7.14, 1.97, 5.66], [0.23, 0.03, 0.11], [7.6, 2.57, 3.37], [2.95, 2.77, 4.87], [5.75, 8.44, 6.32], [3.9, 5.0, 1.24], [4.23, 7.65, 0.56], [5.13, 2.45, 4.22], [7.86, 3.39, 1.0], [0.75, 7.72, 3.93], [6.68, 6.75, 4.59], [7.47, 4.51, 5.12], [7.19, 0.97, 1.56], [4.56, 4.73, 3.54], [6.51, 5.44, 0.59], [0.85, 1.49, 2.04], [3.19, 3.08, 8.4], [7.79, 3.97, 7.46], [6.29, 5.95, 6.92], [7.1, 1.58, 7.96], [2.3, 1.33, 6.75], [0.76, 2.35, 8.35], [2.17, 5.59, 3.32], [0.85, 1.3, 4.56], [0.81, 3.64, 3.69], [7.62, 5.17, 2.84], [3.84, 6.36, 5.14], [4.75, 1.94, 6.66], [1.57, 3.91, 1.39], [6.76, 7.38, 2.23], [5.62, 3.14, 1.9], [3.75, 5.58, 7.63], [1.5, 4.64, 7.63], [3.34, 2.26, 2.08], [4.12, 7.06, 2.86], [4.89, 4.24, 5.9], [6.48, 0.33, 3.94], [5.52, 3.7, 8.29], [6.73, 7.94, 8.53], [4.96, 1.27, 0.23]]}}, "density": {"method": "It's an input.", "g_per_cm3": 3.01}, "pressure": {"method": "The static pressure at that density, in r²SCAN+rVV10 by our DFT code.", "known_error": "It was within 1.5 GPa of VASP's in 19 films. It depends on the quench, and isn't a prediction of a deposited film's stress.", "caution": "Some of these results are doubtful; see the notes after them.", "gpa": 11.0, "notes_on_the_results": {"caution": ["At this density the quenched network is strongly compressed, so the values below aren't those of a film that is free of stress."]}}, "thermal_conductivity": {"method": "Calculated by the harmonic theory of Allen and Feldman, in r²SCAN+rVV10 without spin, by our plane-wave PAW DFT code. That relaxed the cell's atoms again at its volume, to 0.003 eV/Å, and found its force constants by perturbation theory, at 500 eV and the k-point (¼, ¼, ¼). They were interpolated to 4×4×4 wavevectors, with the long-ranged forces of the Born charges. A mode's diffusivity sums its couplings to the others by the heat flux, and we gave that sum's delta function a Gaussian's standard deviation of 2.5 meV, which is four spacings of the lower half of the modes. The modes have Bose–Einstein statistics, and the structure is frozen at every temperature. Anharmonicity, the long free paths of sound waves, any electrons' heat and a film's interfaces are left out.", "known_error": "It failed its check, and can read far too low. For 17 films of silicon nitride, silicon and carbon at room temperature, it gave a median 0.7 of the measured value, and 0.4 to 1.0 for eight in ten. It told them apart no better than one constant does. Hydrogenated silicon came out at a third of the measured value, and a bulk diamond-like carbon at under a tenth. Three carbon films read 0.8 to 1.5 at room temperature, and 0.4 to 0.9 at 100 K.", "cautions": ["Some of these results are doubtful; see the notes after them."], "at_300_k_w_per_m_k": 2.21, "along_x_y_and_z_at_300_k_w_per_m_k": [1.97, 2.24, 2.43], "by_temperature_w_per_m_k": {"100 K": 0.456, "150 K": 0.913, "200 K": 1.39, "250 K": 1.84, "300 K": 2.21, "400 K": 2.77, "500 K": 3.14, "600 K": 3.39}, "notes_on_the_results": {"cautions": ["In this cell, halving or doubling the Gaussian changes the value at 100 K by 30%."]}}, "dielectric_response": {"method": "Perturbation theory in r²SCAN+rVV10 by our DFT code, on a shifted 2×2×2 mesh, with the ions' part from the harmonic modes at Γ. One soft mode can dominate that part in a cell.", "known_error": "These weren't checked against measurements, and defect levels in a quenched cell's gap can inflate them. In 16 cells the electronic constant was a median 7% above that of a method in VASP, and the static one 11%.", "electronic_dielectric_constant": 5.64, "static_dielectric_constant": 11.4, "mean_born_charges_e": {"B": 1.89, "C": -1.23, "H": 0.15, "N": -2.14}}, "run_times": ["r²SCAN+rVV10 relaxation, perturbation theory with a field and Allen–Feldman sums in our DFT code (106 atoms): 350 s on 16 vCPUs (AMD EPYC)."]}